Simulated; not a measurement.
{"formula": "NpCl5", "space_group": "I4/m", "property": "magnetic ground state among collinear orders", "method": {"name": "r²SCAN+rVV10", "program": "dft", "known_error": "On compounds of Ce, Yb and the actinides in our tests, it told rightly whether a magnet has a net moment or is an antiferromagnet in 29 of 41, and gave moments to 30 of 43 that have no magnetic order."}, "notes": ["The moments are spins alone, and a site's is that within a sphere whose radius is about 0.4 of its atom's shortest bond.", "A label such as Cl2 counts that element's sites, in the structure's order.", "The values with spin–orbit coupling rest on a further run, with no atom moved and the spins started along c. All the others leave it out. A small change in an actinide's spin doesn't show that the coupling matters little.", "A partly filled 5f shell has several states in r²SCAN, and a calculation can end in one that is up to 0.1 eV per atom above the lowest, with another gap and another ranking of the magnetic orders.", "The moments on neptunium are the spins alone, without the orbital moment, which opposes the spin and is usually as large or larger. The real moments on neptunium, and their order, may be quite different, or they may vanish.", "The fillings of the 5f orbitals in these states weren't compared, so some of the difference between them may not be a coupling of the spins.", "r²SCAN puts the filled 5f levels of neptunium too high and the empty ones too low, so the real gap may be much wider than r²SCAN's, as it was by 1.5 to 2 eV in our tests of three dioxides."], "caution": "Some of these results are doubtful; see the notes after them.", "values": {"magnetic_order": "antiferromagnetic", "kind_of_order_is_decided_in_this_method": true, "net_moment_μB_per_formula_unit": 0.0, "site_moments_μB": {"Np": [2.14, -2.14], "Cl2": [0.08, -0.08]}, "with_spin_orbit": {"sizes_of_spin_moments_μB": {"Np": 1.94}}, "without_it_on_the_same_k_points": {"sizes_of_spin_moments_μB": {"Np": 2.14}}, "list_of_orders": [{"order": "the ground state's order (spins opposed in all of the Np–Np pairs at 5.35 Å and half at 6.28 Å)", "energy_meV_per_magnetic_atom": -79}, {"order": "spins opposed in none of the Np–Np pairs at 5.35 Å and half at 6.28 Å", "energy_meV_per_magnetic_atom": -78}, {"order": "parallel spins", "energy_meV_per_magnetic_atom": 0}, {"order": "spins opposed in none of the Np–Np pairs at 5.35 Å and all at 6.28 Å", "energy_meV_per_magnetic_atom": 288}]}, "structure": {"cell": {"a": 8.041, "c": 5.356}, "sites": [["Np", "2a", 0, 0, 0], ["Cl", "2b", 0, 0, 0.5], ["Cl", "8h", 0.0845, 0.2935, 0]], "relaxed_in": "r²SCAN+rVV10", "starting_structure": "a calculated one from the Alexandria database"}, "ground_state": {"method": "r²SCAN+rVV10", "program": "dft", "energy_above_hull_meV_per_atom": 36}, "notes_on_the_results": {"notes": ["By their coarse meshes of k-points, the list's energies can be several meV off.", "Spins are opposed in all of the Np–Np pairs at 5.36 Å and in half at 6.29 Å. The spins form alternating (101) layers, 4.5 Å apart. The pairs that Cl bridges at over 140° are Np–Cl–Np at 5.36 Å (180°), all opposed.", "This is the lowest state found from nine collinear starts. The list's distances and energies, per Np, are from rougher runs with fewer k-points, on the structure relaxed from parallel spins. With the two compared states relaxed and with the full k-points, this state lies 79 meV per Np below parallel spins. The list leaves out the state without moments, which lies at +1064. In the list, the state at +288 is a metal.", "In its magnetic order, a distortion strains the crystal by up to 0.2%, which is averaged out in the structure that is given."]}}